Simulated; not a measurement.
{"formula": "Li4MnPu3Se8", "space_group": "R-3m", "property": "plasma frequency and Fermi velocity", "method": {"name": "r²SCAN", "program": "The DFT code and BoltzTraP2 26.3.1", "known_error": "In our tests on 28 metals, its plasma frequencies missed the measured ones by 13% in the median and were mostly too high, most of all in the magnets Fe and FeSn, at 1.7 and 2.6 times the measured."}, "notes": ["BoltzTraP2 interpolated the bands from 189 irreducible k-points. The sums over the Fermi surface are at 300 K, without spin–orbit coupling. The plasma frequency is Drude's, unscreened. All electrons are taken to have one mean free path λ, which isn't calculated. Correlations that make electrons heavier are left out.", "In reality an actinide's 5f bands are much changed by spin–orbit coupling and by correlation, which are left out, so these figures are only a rough guide wherever those bands reach the Fermi level.", "These are the figures of the magnetic order that is given, and can change much with that order.", "The remaining notes are on the crystal's structure and ground state.", "A partly filled 5f shell has several states in r²SCAN, and a calculation can end in one that is up to 0.1 eV per atom above the lowest, with another gap and another ranking of the magnetic orders.", "Without a U, r²SCAN can turn an insulating sulfide or selenide with moments into a metal, as r²SCAN did GaV₄S₈ in our tests, though most such metals had no gap in HSE06 either.", "r²SCAN can give a metal moments that are too large, or that the real one lacks, and can choose the wrong order."], "caution": "Some of these results are doubtful; see the notes after them.", "values": {"plasma_frequency_eV": 0.34, "rms_fermi_velocity_1e5_m_per_s": 0.42, "resistivity_times_mean_free_path_1e-16_ohm_m2": 233, "lowest_plasma_frequency_eV": 0.1, "highest_plasma_frequency_eV": 0.4, "resistivity_times_mean_free_path_along_best_axis_1e-16_ohm_m2": 163, "resistivity_times_mean_free_path_along_worst_axis_1e-16_ohm_m2": null, "spin_polarisation_of_current_percent": 100}, "structure": {"cell": {"a": 8.146, "c": 19.332}, "sites": [["Li", "3a", 0, 0, 0], ["Li", "9e", 0.5, 0, 0], ["Mn", "3b", 0, 0, 0.5], ["Pu", "9d", 0.5, 0, 0.5], ["Se", "6c", 0, 0, 0.2534], ["Se", "18h", 0.161, 0.839, 0.5823]], "relaxed_in": "r²SCAN", "starting_structure": "a calculated one from the Alexandria database"}, "ground_state": {"method": "r²SCAN", "program": "dft", "energy_above_hull_meV_per_atom": 7, "magnetic_order": "ferromagnetic", "kind_of_order_is_decided_in_this_method": false}, "notes_on_the_results": {"notes": ["The plasma frequency is 0.40 eV in the ab plane and 0.10 along c, with a root mean square of 0.34.", "The resistivity times λ is 163 × 10⁻¹⁶ Ω m² in the ab plane and 1700 along c, with a harmonic mean of 233. A product of over 999 isn't given as a value, since it is only rough, and the k-mesh's noise can make it far too low.", "The mean plasma frequency is 0.34 eV for the majority spin and 0.00 eV for the minority spin, which add in squares. In these sums the two spins have 0.57 and 0.00 states per eV and atom. With one relaxation time, the current's spin polarisation is 100%, in favour of the majority spin.", "A plasma frequency under 0.2 eV may be mostly the k-mesh's noise.", "The remaining notes are on the crystal's structure and ground state.", "The ground state's moments on plutonium are the spins alone, without the orbital moments that spin–orbit coupling brings. The real moments on plutonium, and their order, may be quite different, or they may vanish.", "The magnetic order is undecided, since the lowest states are too close to rank with confidence.", "The ground state's Fermi level lies less than 0.1 eV below a gap of about 0.3 eV, with 1 hole between them for every 16 atoms. r²SCAN puts the filled 5f levels of plutonium too high and the empty ones too low, which can close a gap, and then makes its magnetic order unreliable.", "Spin–orbit coupling takes the ground state's density of states at the Fermi level from 0.53 to 0.31 per eV per atom. So large a change may come from a sharp peak, and is then unreliable."]}, "run_times": {"this_property": ["r²SCAN single point with band energies, 5 runs (16 atoms, 676 k-points, spin-polarised): from 1.8 min (bands at 32 k-points) to 6.8 min (bands at 77 k-points) on 16 vCPUs, summing to 21 min.", "BoltzTraP2, band interpolation and Boltzmann transport, 3 runs (16 atoms): from 2 s (9 bands, 32 irreducible k-points) to 3 s (10 bands, 189 irreducible k-points) on 4 vCPUs (Intel Xeon), summing to 7 s.", "Together these used 5.6 vCPU-hours."]}}